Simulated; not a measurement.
{"material": "Ce(111) on NbB(111) (CrB structure)", "family": "metal films on borides", "design": {"metal": "Ce(111)", "substrate": "NbB(111)"}, "method": "The DFT code. r²SCAN+rVV10 with PAW at 450 eV, with spin where the film is Fe, Co, Ni or Cr. A film of four planes (six for Ga, Sb and Bi) is strained to share a cell with the ceramic's slab, usually of up to 140 atoms. PET-MAD picks the best of 16 placings, and DFT relaxes the ceramic's upper half and the film's two nearest planes, with the rest of the film rigid. Each material's crystal and surface energy were calculated once beforehand, and aren't among a design's timed runs.", "check_against_measurements": {"summary": "The work of adhesion was compared with published wetting, mostly read at second hand (Samsonov 1973, Passerone 2006 and 2007, and others). Nearly all is of liquid drops, whose works were divided by 0.78, the median ratio of the liquids' measured tensions to the calculated surface energies. On 18 pairs, changes were 1.21 J/m² off, against 1.36 for predicting none. All 18 were calculated to wet fully, though 13 were measured at over 90°, perhaps on oxidised faces. Each value is then twice the metal's surface energy, whatever the substrate. With one disputed pair, Cu on TiB₂, the method is no better than predicting no change. The height is unchecked. Those pairs are all on TiB₂, ZrB₂ and HfB₂, so the other borides are unchecked, as are films of Sb, Bi and compounds.", "properties": {"work of adhesion": {"bar": "missed, with an error in a change of 1.21 J/m² where at most 0.45 was allowed, and 55% of signs right where 80% were needed", "least_change_taken_as_resolved": "1.3 J/m²"}}}, "no_result": "A structure did not settle.", "run_times": ["search of a film's placings with PET-MAD (124 atoms): 78 s on 16 vCPUs (AMD EPYC).", "r²SCAN+rVV10 relaxation of a slab, 14 runs (44 to 124 atoms): 4,888 to 6,391 s each on 16 vCPUs (Intel Xeon).", "r²SCAN+rVV10 relaxation of a slab (80 atoms): 122 s on 16 vCPUs (Intel Xeon)."]}